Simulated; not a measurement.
{"formula": "Ni5AlSi2", "space_group": "Pbam", "property": "electric field gradients and quadrupole couplings", "method": {"name": "r²SCAN", "program": "our DFT code", "known_error": "In our tests on 74 crystals, 83 quadrupole couplings of various elements lay typically 10% from the measured ones, and within 25% four times in five, though small ones can be far off."}, "notes": ["The gradients are for atoms at rest. Vzz is the tensor's principal value of largest size. A coupling is the size of eQVzz/h, for the isotope's tabulated quadrupole moment Q (Stone, IAEA, INDC(NDS)-0833, 2021). A site's number counts its element's sites in the structure's order."], "caution": "Some of these results are doubtful; see the notes after them.", "values": {"sites": {"Ni1": {"Vzz_1e21_V_per_m2": -5.54, "asymmetry": 0.39, "isotope": "61Ni", "quadrupole_coupling_size_MHz": 21.7, "highest_NQR_line_MHz": 11.1}, "Ni2": {"Vzz_1e21_V_per_m2": -4.41, "asymmetry": 0.1, "isotope": "61Ni", "quadrupole_coupling_size_MHz": 17.3, "highest_NQR_line_MHz": 8.66}, "Ni3": {"Vzz_1e21_V_per_m2": -4.17, "asymmetry": 0.2, "isotope": "61Ni", "quadrupole_coupling_size_MHz": 16.3, "highest_NQR_line_MHz": 8.22}, "Al": {"Vzz_1e21_V_per_m2": -2.29, "asymmetry": 0.4, "Vzz_axis": "at 49° to its shortest bond (to Ni)", "isotope": "27Al", "quadrupole_coupling_size_MHz": 8.12, "highest_NQR_line_MHz": 2.37}, "Si": {"Vzz_1e21_V_per_m2": 1.33, "asymmetry": 0.08}}}, "structure": {"cell": {"a": 4.914, "b": 9.811, "c": 3.599}, "sites": [["Ni", "2a", 0, 0, 0], ["Ni", "4g", 0.0482, 0.257, 0], ["Ni", "4h", 0.2193, 0.6151, 0.5], ["Al", "2c", 0, 0.5, 0], ["Si", "4h", 0.1969, 0.8606, 0.5]], "relaxed_in": "r²SCAN", "starting_structure": "a calculated one from the Alexandria database"}, "ground_state": {"method": "r²SCAN", "program": "our DFT code", "energy_above_hull_meV_per_atom": 80, "magnetic_order": "none"}, "notes_on_the_results": {"notes": ["By Löwdin's projections, Al's p orbital along the axis of Vzz holds 1.01 electrons, and the two across it 0.77 each on average. These counts move charge from anions to cations, so they compare only between sites with like neighbours, and to about 0.03 electron. In our tests such counts followed large changes of a gradient, but not always those of about 10%.", "The gradient at Ni1, Ni2 and Ni3 is less sure than the known error says. In our repeats of gradients over 0.3 × 10²¹ V/m² that passed our other checks, our DFT code's and VASP's sizes differed by over a quarter at 17 of 48 sites of Ni and 12 of 44 of Ir, against 4% of all others.", "At Ni1, Ni2, Ni3 and Si, a coarser mesh of k-points may change the gradient by up to a quarter, or by 0.04 × 10²¹ V/m² where it is small."]}, "run_times": {"this_property": ["Our DFT code, r²SCAN single point with electric field gradients, 2 runs (16 atoms): 14 s (512 k-points) and 47 s (1,100 k-points) on 16 vCPUs.", "Our DFT code, r²SCAN single point (16 atoms, 512 k-points): 30 s on 16 vCPUs (Intel Xeon).", "Together these used 24 vCPU-minutes."]}}